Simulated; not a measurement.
{"formula": "LiAlSiO4·H2O", "space_group": "Pna2_1", "property": "a calculation that gave no result", "of": {"calculation": "Bader's analysis"}, "method": {"name": "Bader's analysis, for the crystal as relaxed in r²SCAN", "program": "dft"}, "notes": ["The remaining notes are on the crystal's structure and ground state.", "The gap in r²SCAN is typically 20 to 30% too narrow, by our tests."], "structure": {"cell": {"a": 10.466, "b": 8.123, "c": 4.961}, "sites": [["Li", "4a", 0.1908, 0.1859, 0], ["Al", "4a", 0.1548, 0.5853, 0.0062], ["H", "4a", 0.0188, 0.9529, 0.6235], ["H", "4a", 0.0254, 0.8307, 0.3738], ["Si", "4a", 0.1441, 0.3752, 0.5073], ["O", "4a", 0.0234, 0.0816, -0.0418], ["O", "4a", 0.0041, 0.6662, 0.0691], ["O", "4a", 0.1725, 0.399, 0.1866], ["O", "4a", 0.1839, 0.5449, 0.6639], ["O", "4a", 0.2306, 0.2247, 0.6223]], "relaxed_in": "r²SCAN", "starting_structure": "a calculated one from the Materials Project"}, "ground_state": {"method": "r²SCAN", "program": "dft", "energy_above_hull_meV_per_atom": 5, "magnetic_order": "none"}, "notes_on_the_results": {"notes": ["The DFT code has no result, since this run didn't finish."]}, "run_times": {"this_calculation": ["r²SCAN single point with Bader charges, stopped by an error, 3 runs (40 atoms, 96 k-points): 2.8 to 3.4 min each on 16 vCPUs (AMD EPYC), summing to 9.4 min."]}}